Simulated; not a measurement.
{"formula": "Au5GaSb", "space_group": "P4/mmm", "property": "relaxed structure and formation energy", "method": {"name": "r²SCAN", "program": "dft", "known_error": "On alloys and other crystals with few anions or none in our tests, it missed measured formation enthalpies by 0.05 eV per atom and volumes by 1.5% on average. Its competing phases and elements may have used any of our builds. Put on one zero, their energies agreed within 0.13 meV per atom in nine of ten, but about one magnetic run in fifty ended in another state."}, "notes": ["A learned potential took the relaxation's first steps, and DFT finished it. No distortion of lower symmetry was looked for, except any that an order of spins or orbitals brings, so the crystal may be unstable against one.", "The values with spin–orbit coupling rest on a further run, with no atom moved. All the others leave it out.", "The hull is built from a list of measured and predicted phases of these elements, in the same method. Most of those were relaxed by a learned potential and then loosely by DFT, which in a few left the potential's cell as it was.", "In our tests the cohesive energies of 22 transition metals missed by 0.4 eV per atom on average, and a compound carries its elements' errors in proportion.", "The states at the Fermi level are averaged over about 0.1 eV.", "A label such as Au1 counts that element's sites, in the structure's order.", "The formation energy is relative to fcc Au, α-Ga and rhombohedral Sb.", "Our list of phases has no other structure of this formula, so none was compared."], "values": {"formation_energy_eV_per_atom": 0.029, "energy_above_hull_meV_per_atom": 109, "cohesive_energy_eV_per_atom": 3.18, "band_gap_eV": 0.0, "states_at_fermi_level_per_eV_per_atom": 0.31, "unenhanced_sommerfeld_coefficient_mJ_per_K2_per_mol_of_atoms": 0.73, "density_g_per_cm3": 14.26, "volume_Å3_per_atom": 19.57, "magnetic_order": "none", "formation_energy_with_spin_orbit_eV_per_atom": 0.027, "band_gap_with_spin_orbit_eV": 0.0, "states_at_fermi_level_with_spin_orbit_per_eV_per_atom": 0.31, "dimensions_of_bonding": 3, "is_polar": false, "nearest_neighbours_Å": {"Au–Au": 2.89, "Au–Ga": 2.89, "Au–Sb": 2.89}, "neighbours": {"Au1": "4 Ga at 2.89 Å and 8 Au at 2.90 Å [cuboctahedron]", "Au2": "6 Au (4 at 2.89 and 2 at 2.90 Å), 2 Sb at 2.89 Å and 2 Ga at 2.90 Å", "Ga": "12 Au (4 at 2.89 and 8 at 2.90 Å) [cuboctahedron]", "Sb": "8 Au at 2.89 Å [distorted cube]"}, "lowest_mixture_of_other_formulas": [{"formula": "Au", "share_of_atoms": 0.429}, {"formula": "Au3Ga2", "space_group": "Pnma", "share_of_atoms": 0.357, "formation_energy_eV_per_atom": -0.187, "structure_is_from": "Alexandria"}, {"formula": "AuSb2", "space_group": "Pa-3", "share_of_atoms": 0.214, "formation_energy_eV_per_atom": -0.059, "structure_is_from": "the Materials Project"}], "energy_above_that_mixture_meV_per_atom": 109}, "structure": {"cell": {"a": 4.084, "c": 8.215}, "sites": [["Au", "1a", 0, 0, 0], ["Au", "4i", 0, 0.5, 0.2503], ["Ga", "1c", 0.5, 0.5, 0], ["Sb", "1b", 0, 0, 0.5]], "relaxed_in": "r²SCAN", "before_relaxation": {"source": "a calculated one from the Alexandria database", "space_group": "P4/mmm", "cell": {"a": 4.134, "c": 8.296}, "sites": [["Au", "1a", 0, 0, 0], ["Au", "4i", 0, 0.5, 0.2516], ["Ga", "1c", 0.5, 0.5, 0], ["Sb", "1b", 0, 0, 0.5]]}}, "notes_on_the_results": {"notes": ["No lower state came from starting with parallel or opposed spins."]}, "run_times": {"relaxation_and_ground_state": ["The learned potential PET-MAD, first guess at the structure, which DFT may not use (7 atoms): 13 s on 4 vCPUs (Intel Xeon).", "r²SCAN single point, 11 runs: from 6 s (7 atoms, 64 k-points, spin-polarised) to 21 s (14 atoms, 108 k-points, spin-polarised, light settings) on 4 vCPUs (AMD EPYC), summing to 2.2 min.", "r²SCAN single point (14 atoms, 144 k-points, spin-polarised, light settings): 10 s on 16 vCPUs (AMD EPYC).", "r²SCAN relaxation (7 atoms, 294 k-points, 6 steps): 14 s on 4 vCPUs (AMD EPYC).", "r²SCAN relaxation (7 atoms, 648 k-points, 4 steps): 8 s on 16 vCPUs (AMD EPYC).", "r²SCAN single point with band energies (7 atoms, 384 k-points, bands at 160 k-points): 19 s on 4 vCPUs (AMD EPYC).", "r²SCAN single point with density of states (7 atoms, 128 k-points, 1,024-point k-mesh for the density of states): 14 s on 4 vCPUs (AMD EPYC).", "r²SCAN+SOC single point with density of states (7 atoms, 128 k-points, 1,024-point k-mesh for the density of states): 15 s on 16 vCPUs (AMD EPYC).", "Together these used 22 vCPU-minutes."]}}